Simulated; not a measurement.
{"formula": "Mg3Ga3Al", "space_group": "C2/m", "property": "optical response and colour of a metal", "method": {"name": "r²SCAN", "program": "dft", "known_error": "In our tests on 21 metals, its reflectance near 633 nm missed the measured one by 4 percentage points in the median, but by 19 to 28 in copper, TiN and AuAl₂, and in an earlier test by 38 in VN."}, "notes": ["The spectrum is that of independent particles, without local fields or spin–orbit coupling. The free electrons' damping isn't calculated, but taken as 0.1 eV. The transitions between bands are smeared by 0.1 eV, and their lifetimes, which would smooth peaks and dips, are left out.", "A reflectance is a flat surface's at normal incidence, and the colour is that of its mirror reflection in daylight. They and ε are means over polarisations. The film is free-standing and has that mean ε, and the sunlight is AM1.5G. The sphere is far smaller than the wavelength, and a value for a range is a mean over photon energy. The dip is the lowest clear local minimum from 390 to 750 nm, and its place is only rough.", "The lowest plasmon is taken as the first energy at which ε₁ rises through zero with an ε₂ under 2, or under 5 if that zero is sharp. The strongest peak of energy loss can lie far higher. Over 8 eV ε₁ often grazes zero, so the plasmon can be many eV wide, and another zero could have counted. Its energy hasn't been tested against measurement."], "structure": {"cell": {"a": 10.211, "b": 4.211, "c": 13.51, "beta": 110.91}, "sites": [["Mg", "4i", 0.0059, 0, 0.3631], ["Mg", "4i", 0.1068, 0, 0.9244], ["Mg", "4i", 0.2377, 0, 0.2181], ["Ga", "4i", 0.3776, 0, 0.4383], ["Ga", "4i", 0.3847, 0, 0.9234], ["Ga", "4i", 0.4723, 0, 0.7694], ["Al", "4i", 0.2675, 0, 0.5895]], "relaxed_in": "r²SCAN", "starting_structure": "a calculated one from the Alexandria database"}, "values": {"unscreened_plasma_energy_of_free_electrons_eV": 5.05, "least_unscreened_plasma_energy_over_polarisations_eV": 3.86, "polarisation_of_plasmon_and_onset": "in the direction in which the crystal conducts best", "lowest_plasmon_eV": 13.39, "interband_onset_eV": null, "reflectance_percent": {"450 nm": 75, "550 nm": 69, "633 nm": 62, "650 nm": 61}, "permittivity_at_633_nm": {"ε1": 3.6, "ε2": 37}, "dip_in_reflectance": {"wavelength_nm": 690, "reflectance_percent": 59}, "interband_ε2": {"0.5 eV": 78, "0.75 eV": 57, "1 eV": 37, "1.25 eV": 33, "1.5 eV": 36, "2 eV": 38, "3 eV": 17, "5 eV": 3.0}, "colour_CIELAB": {"L*": 86, "a*": -3, "b*": -5, "C*": 6}, "sunlight_absorbed_by_an_opaque_piece_percent": 32, "daylight_through_a_10_nm_film_percent": 9, "width_of_hyperbolic_range_eV": 0.0, "absorption_of_a_small_sphere_in_water_um2_per_um3": {"400 to 700 nm": 7.0, "700 to 1350 nm": 4.2}, "mean_interband_ε2_from_800_to_2500_nm": 45}, "ground_state": {"method": "r²SCAN", "program": "dft", "energy_above_hull_meV_per_atom": 39, "magnetic_order": "none"}, "notes_on_the_results": {"notes": ["The free electrons' plasma energy is 5.05 eV (6.0 along b, 5.0 at 26° from a and 3.9 at 47° from c). The plasmon is given for light polarised in the direction in which the crystal conducts best. That polarisation's ε₁ first rises through zero at 1.61 eV, but with an ε₂ of 19 that is too damped to count as a plasmon. The lowest zero that is sharp, or has little loss, is the plasmon at 13.39 eV.", "Up to 8 eV, the mean ε₂ of the transitions between bands has a local peak of 43 at 2.3 eV. For light polarised in the direction in which the crystal conducts best, the ε₂ of the transitions between bands is already over 1 at 0.3 eV, the lowest energy that is looked at, so no onset is given. A clear window, in which it stays under 1 just above the plasmon, is looked for only where the plasmon lies under 5 eV.", "At 633 nm, by axis, ε is −13 + 37i at 17° from c, 9.2 + 53i at 38° from a and 15 + 22i along b. Depending on the polarisation, the reflectance runs from 50 to 69%, a contrast of 19 points.", "The absorption of a small sphere of it in water has no strong, clear peak between 0.5 and 5 eV, but rises to 68 μm² per μm³ by 5 eV. The sphere's plasmon needs ε₁ near −3.5 and a small ε₂.", "From 1.10 eV to 2.33 eV, ε₁ is negative for one polarisation and positive for another. But to count as hyperbolic it has to be larger in size than ε₂ in both, and no such range is 0.05 eV wide. Within that stretch it comes nearest at 2.15 eV, where ε is −14 + 34i at 27° from c and 19 + 36i along b."]}, "run_times": {"this_property": ["r²SCAN single point with independent-particle optics (14 atoms, 240 k-points, 120-point k-mesh for the optics, 153 bands, k·p interpolation between the k-points): 69 s on 16 vCPUs (AMD EPYC)."]}}